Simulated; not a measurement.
{"formula": "SnTeS4", "space_group": "C2/m", "property": "refractive index and optical absorption", "method": {"name": "r²SCAN+rVV10 by independent particles, moved to HSE06's gap, without excitons, local fields, phonons or spin–orbit coupling", "program": "dft", "known_error": "In our tests on 54 crystals with direct gaps over 1.2 eV, it missed the refractive index measured below the gap by 3% on average, while Abbe numbers were about a quarter too high, and absorption near the edge was often only half the measured."}, "notes": ["Local fields would lower the index and the absorption most for light polarised perpendicular to its layers. In our tests on four layered semiconductors, that index less the one within the layers was 0.2 to 0.6 too high, so a large birefringence may be half the real one, and a small one many times too small or of the wrong sign. If p, d or f levels of Te form a band edge, spin–orbit coupling mixes them, which can brighten a weak or forbidden transition, though not one that parity forbids, and can shrink the spread between polarisations.", "The onsets share the error of HSE06's gap. In our tests on 150 semiconductors to which it gave 1 to 4 eV, HSE06 missed the measured gap by 0.3 eV on average, and was up to about 1 eV too narrow in ionic ones.", "Coordinates of k are in the reciprocal axes of the conventional cell.", "The remaining notes are on the crystal's structure and ground state.", "Without spin–orbit coupling, a narrow gap in r²SCAN+rVV10 of a compound of Sb, Te, Hg or Tl can be too wide as well as too narrow."], "structure": {"cell": {"a": 12.119, "b": 3.724, "c": 6.48, "beta": 100.16}, "sites": [["Sn", "2a", 0, 0, 0], ["Te", "2d", 0, 0.5, 0.5], ["S", "4i", 0.1277, 0, 0.3634], ["S", "4i", 0.3757, 0, 0.1148]], "relaxed_in": "r²SCAN+rVV10", "starting_structure": "a calculated one from the Open Quantum Materials Database"}, "values": {"refractive_index_at_long_wavelengths": 3.35, "electronic_permittivity": 11.2, "refractive_index_at_589_nm": 4.32, "refractive_index_at_589_nm_by_polarisation": {"at 22° from a": 3.71, "at 32° from c": 4.08, "along b": 5.15}, "birefringence_at_long_wavelengths": 0.434, "birefringence_at_589_nm": 1.436, "abbe_number": null, "onset_of_direct_absorption_at_1_per_μm_eV": 1.65, "onset_above_band_gap_eV": 0.5, "onset_of_direct_absorption_at_10_per_μm_eV": 2.02, "direct_absorption_at_589_nm_per_μm": 27, "efficiency_of_an_ideal_solar_cell_0.5_μm_thick_by_direct_absorption_percent": 18.4}, "ground_state": {"method": "r²SCAN+rVV10", "program": "dft", "energy_above_hull_meV_per_atom": 56, "magnetic_order": "none"}, "notes_on_the_results": {"notes": ["Every transition is moved up by 0.38 eV, which makes the least direct gap 1.65 eV, as in HSE06. The band gap in HSE06 is 1.15 eV, and without phonons nothing is absorbed between the two.", "The transition across r²SCAN+rVV10's least direct gap, at the zone-boundary point k = (0, 0, 0.5), is weak: its Kane energy 2|p|²/m is 0.86 eV, as a mean over polarisations. The first transition at that point whose mean Kane energy is 1 eV or more lies 1.42 eV higher.", "Some polarisation reaches 1 per μm at 1.65 eV, and at 2.03 eV all of them do, a spread of 0.38 eV. The first polarisation lies at 7° from c and the last nearly perpendicular to the bc plane, 87° apart.", "Up to 9 eV, the mean ε₂, smoothed by 0.1 eV, has peaks of 8.6 at 2.2 eV, 18 at 4.2 eV and 8.7 at 7.3 eV.", "Light of 589 nm lies above the direct gap, so the index there is the real part of a complex one, which we haven't tested and which can change fast with the wavelength. The mean index doesn't rise from 656 nm to 486, where it is 4.07 and 3.76, so it has no Abbe number.", "Sunlight (AM1.5G) offers 42.4 mA/cm² above the band gap of 1.15 eV, of which a film 500 nm thick on a mirror, with no reflection at its front, absorbs 23.7 by direct transitions. With only the radiative loss of a perfect absorber with that gap, a film's efficiency would be 18.4%. With so indirect a gap a real film also absorbs with a phonon's help, as silicon does, and could be far more efficient.", "The remaining notes are on the crystal's structure and ground state.", "The crystal's relaxation began in space group P-1 with 6 atoms in the primitive cell, and ended within 0.03 Å of the higher symmetry of space group C2/m."]}, "run_times": {"this_property": ["HSE06 single point with band energies (6 atoms, 135 k-points, bands at 9 k-points): 15 s on 16 vCPUs (Intel Xeon).", "r²SCAN+rVV10 single point with independent-particle optics (6 atoms, 240 k-points, 120-point k-mesh for the optics, 55 bands, k·p interpolation between the k-points): 43 s on 4 vCPUs (Intel Xeon).", "r²SCAN+rVV10 single point with independent-particle optics (6 atoms, 240 k-points, 1 k-point for the optics, 10 empty bands): 30 s on 4 vCPUs (Intel Xeon).", "Together these used 8.9 vCPU-minutes."]}}